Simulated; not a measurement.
{"formula": "Eu3S4", "space_group": "I-43d", "property": "relaxed structure and ground state", "method": {"name": "BLYP", "program": "dft", "in_general": "The crystal is relaxed with density functional theory in a plane-wave PAW code, using BLYP, a GGA functional, with spin. DFT starts from a learned potential's guess (PET-MAD or PET-OMat) where that lies near the starting structure, and from the starting structure too where the guess goes far. A few collinear magnetic orders are tried wherever a moment survives, and the relaxation keeps the starting symmetry unless such an order lowers it. All this is at 0 K, for perfectly ordered crystals, without zero-point energy, spin–orbit coupling, a Hubbard U or long-range dispersion forces.", "caveats": ["The ground state's runs didn't search the filling of the open d or f shell, so a state of lower energy, perhaps with a gap, may have been missed."]}, "notes": ["Eu's 4f electrons are in the valence. Functionals often place such levels poorly, and we haven't tested BLYP on them."], "structure": {"cell": {"a": 8.779}, "sites": [["Eu", "12a", 0.375, 0, 0.25], ["S", "16c", 0.0684, 0.0684, 0.0684]], "relaxed_in": "BLYP", "starting_structure": "a measured one from the Crystallography Open Database", "before_relaxation": {"space_group": "I-43d", "cell": {"a": 8.527}, "sites": [["Eu", "12a", 0.375, 0, 0.25], ["S", "16c", 0.0721, 0.0721, 0.0721]]}}, "values": {"volume_Å3_per_atom": 24.17, "density_g_per_cm3": 5.73, "formation_energy_eV_per_atom": -1.966, "band_gap_eV": 0.0, "magnetic_order": "ferromagnetic", "net_spin_moment_μB_per_formula_unit": 19.0, "largest_atomic_spin_moment_μB": 6.47}, "measured": ["Measured at an unlisted temperature: a = 8.527 Å (Palazzi and Jaulmes, Materials Research Bulletin 13, 1153, 1978; COD 1525042). The relaxed volume is 9.1% larger. In the measured cell, the relaxed fractional coordinates put every atom within 0.06 Å of its measured place."], "notes_on_the_results": {"notes": ["Relaxed Eu₃S₄: space group I-43d, 14 atoms in the primitive cell, 24.17 Å³ per atom, 5.73 g/cm³", "Neighbours: Eu has 8 S (4 at 2.90 and 4 at 3.19 Å). S has 6 Eu (3 at 2.90 and 3 at 3.19 Å).", "Formation energy: −1.966 eV per atom, from bcc Eu (space group Im-3m, antiferromagnetic in BLYP) and orthorhombic S₈ (space group Fddd).", "Magnetism: ferromagnetic, with a net moment of 19.00 μB per formula unit (μ₀M = 1.309 T). The pairs that S bridges at over 140° are Eu–S–Eu at 6.01 Å (162°). The moments within atomic spheres, whose radii are about 0.4 of each atom's shortest bond and so grow with it, are Eu 6.47, S −0.17 μB.", "This is the lowest state found from 13 collinear starts. On the structure relaxed from parallel spins, rougher runs with fewer k-points give the states these energies in meV per Eu, by the share of Eu–Eu pairs that are opposed: parallel, 0; half at 4.11 Å, all at 4.91 Å and half at 6.01 Å, +48; half at 4.11 Å, half at 4.91 Å and half at 6.01 Å, +49; 2/3 at 4.11 Å, none at 4.91 Å and 2/3 at 6.01 Å, +52. With each relaxed and with the full k-points, the best other state lies 47 meV per Eu higher. The list leaves out further states, from +53 up.", "Band gap (BLYP): none, so it is a metal. The density of states at the Fermi level, averaged over about 0.1 eV, is 1.57 per eV per atom. Its spin polarisation is 100%, in favour of the majority spin. It is a half-metal: the minority spin has a gap of 3.03 eV, with the Fermi level 0.40 eV above the gap's lower edge."]}, "run_times": {"this_calculation": ["BLYP single point, 16 runs (14 atoms, spin-polarised): from 7 s (3×3×3 k-mesh) to 29 s (7×7×7 k-mesh) on 4 vCPUs (AMD EPYC), summing to 4.3 min.", "BLYP single point, 3 runs (spin-polarised): from 19 s (28 atoms, 54 k-points, light settings) to 29 s (28 atoms, 64 k-points, light settings) on 16 vCPUs (AMD EPYC), summing to 70 s.", "BLYP relaxation, 2 runs (14 atoms, spin-polarised, 5 steps): 10 s (5×5×5 k-mesh) and 64 s (7×7×7 k-mesh) on 16 vCPUs.", "BLYP single point with band energies, 2 runs (14 atoms, 7×7×7 k-mesh, bands at 47 k-points, spin-polarised): 25 to 27 s each on 16 vCPUs.", "BLYP single point with band energies (14 atoms, 7×7×7 k-mesh, bands at 2 k-points, spin-polarised): 27 s on 4 vCPUs (AMD EPYC).", "Together these used 71 vCPU-minutes."]}}